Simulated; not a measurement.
{"formula": "PrVO3", "space_group": "P2_1/c", "property": "surface energy and band edges", "of": {"face": "(0 0 1)", "terminations": ["O, with V at 0.34 Å beneath it as cut", "PrO, with O at 1.63 Å beneath it as cut"]}, "method": {"name": "r²SCAN+U (U = 1 eV on V) on a slab", "program": "our DFT code"}, "notes": ["The cut breaks 19.6 Pr–O (2.42 to 2.78 Å) and 6.5 V–O (1.98 to 2.06 Å) bonds per nm², for the two new faces together.", "The slab's two sides differ, so its energy and stress are their means, and any pair of numbers is in the order of the terminations.", "With a U, the d or f electrons at a face may have several states, and no other was sought.", "The slab is bare and stoichiometric. A learned potential (PET-OMat) chose its cut.", "The remaining notes are on the crystal's structure and ground state.", "Pr is calculated as trivalent, with its 4f electrons held in the core, so their moment and levels are left out. Its PAW file is pslibrary's, regenerated with an added f projector that was set by agreement with VASP.", "Pr's filled 4f level can really lie above the anions' bands, and narrow the gap greatly.", "In our tests on oxides, the gap in r²SCAN with a U missed measured ones by 0.5 eV on average, and was about as often too wide as too narrow.", "r²SCAN+U can choose the wrong magnetic order, or give one to a crystal that really has none.", "With a U, an order of the d orbitals can distort a crystal far more than it really does."], "caution": "Some of these results are doubtful; see the notes after them.", "values": {"mean_surface_energy_J_per_m2": null, "ionisation_energy_eV": null, "electron_affinity_eV": null}, "structure": {"cell": {"a": 5.49, "b": 5.575, "c": 9.539, "beta": 124.44}, "sites": [["Pr", "4e", 0.238, 0.0445, 0.7487], ["V", "2a", 0, 0, 0], ["V", "2d", 0.5, 0, 0.5], ["O", "4e", 0.1603, 0.2155, 0.455], ["O", "4e", 0.2483, 0.7122, 0.4587], ["O", "4e", 0.336, 0.0194, 0.2543]], "relaxed_in": "r²SCAN+U (U = 1 eV on V)", "starting_structure": "a calculated one from the Materials Project", "slab": {"atoms": 120, "thickness_A": 23.6, "surface_cell": {"a": 7.82, "b": 7.82, "gamma": 90.9}}}, "ground_state": {"method": "r²SCAN+U", "program": "our DFT code", "energy_above_hull_meV_per_atom": 0, "magnetic_order_without_4f_moments": "antiferromagnetic"}, "notes_on_the_results": {"notes": ["As cut, the slab has an electric field inside, from a polar cut or from charge that passes between its sides, and it wasn't relaxed. Another termination of this face needn't have one. Such a field tilts a slab's levels, and makes its energy depend on its thickness. So its figures are unreliable, and none is given as a value.", "The remaining notes are on the crystal's structure and ground state.", "The crystal's relaxation began in space group Pnma with 20 atoms in the primitive cell, and didn't keep that symmetry."], "on_the_method": {"known_error": "None applies, since it gives no value."}}, "run_times": {"this_property": ["The learned potential PET-OMat, first guess at the structure, which DFT may not use (40 atoms): 7 s on 4 vCPUs (AMD EPYC).", "The learned potential PET-OMat, screening and relaxations of candidate slabs, 5 runs: from 66 s (at most 96 atoms, 1 face) to 5.2 min (at most 200 atoms, 9 faces) on 16 vCPUs (AMD EPYC), summing to 12 min.", "Our DFT code, r²SCAN+U relaxation in a fixed cell, 7 runs (spin-polarised): from 2.8 min (40 atoms, 27 k-points, 5 steps) to 40 min (160 atoms, 3 k-points, cell with vacuum, 11 steps) on 16 vCPUs (Intel Xeon), summing to 81 min.", "Our DFT code, r²SCAN+U relaxation in a fixed cell (240 atoms, 3 k-points, spin-polarised, cell with vacuum, 6 steps): 20 min on 32 vCPUs (Intel Xeon).", "Our DFT code, r²SCAN+U single point, 14 runs (spin-polarised): from 40 s (40 atoms, 36 k-points) to 14 min (120 atoms, 9 k-points, cell with vacuum) on 16 vCPUs (Intel Xeon), summing to 67 min.", "Our DFT code, r²SCAN+U single point, 2 runs (120 atoms, 49 k-points, spin-polarised, cell with vacuum): 28 to 36 min each on 32 vCPUs (Intel Xeon).", "Our DFT code, r²SCAN+U single point with band energies, 3 runs (spin-polarised): from 22 s (40 atoms, 16 k-points, bands at 1 k-point) to 35 min (240 atoms, 3 k-points, bands at 11 k-points, cell with vacuum) on 16 vCPUs (Intel Xeon), summing to 44 min.", "Our DFT code, HSE06 single point with band energies (40 atoms, 16 k-points, bands at 5 k-points, spin-polarised): 25 min on 32 vCPUs (Intel Xeon).", "Our DFT code, HSE06 single point, with its SCF unconverged, 2 runs (spin-polarised, cell with vacuum): 17 min (80 atoms, 4 k-points) and 81 min (160 atoms, 2 k-points) on 32 vCPUs (Intel Xeon).", "Our DFT code, HSE06 single point, out of memory (160 atoms, 2 k-points, spin-polarised, cell with vacuum): 39 s on 16 vCPUs (Intel Xeon).", "Our DFT code, HSE06 single point (80 atoms, 4 k-points, spin-polarised, cell with vacuum): 5.8 h on 32 vCPUs (Intel Xeon).", "Together these used 352 vCPU-hours.", "These runs were for 5 cuts of its faces together."]}}